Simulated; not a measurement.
{"formula": "Cr3V(PO4)6", "space_group": "P1", "property": "refractive index and optical absorption", "method": {"name": "r²SCAN+U by independent particles, moved to HSE06's gap, without excitons, local fields, phonons or spin–orbit coupling", "program": "dft", "known_error": "We have no test on magnets, and in our tests on 54 other crystals with direct gaps over 1.2 eV, it missed the refractive index measured below the gap by 3% on average."}, "notes": ["HSE06 can hold up moments and open a false gap in a compound that is really a metal, as many with one d electron or a mixed valence are.", "The onsets share the error of HSE06's gap. In our tests on 44 magnetic insulators of 3d metals, HSE06 missed the measured gap, mostly an edge of absorption, by 0.7 eV on average, and was usually too wide.", "Coordinates of k are in the reciprocal axes of the conventional cell.", "The remaining notes are on the crystal's structure and ground state.", "r²SCAN+U can choose the wrong magnetic order, or give one to a crystal that really has none.", "With a U, an order of the d orbitals can distort a crystal far more than it really does."], "caution": "Some of these results are doubtful; see the notes after them.", "structure": {"cell": {"a": 8.207, "b": 8.228, "c": 8.561, "alpha": 61.3, "beta": 89.78, "gamma": 60.1}, "sites": [["Cr", "1a", 0, 0, 0], ["Cr", "1a", 0.2204, 0.5629, 0.6509], ["Cr", "1a", 0.717, 0.5733, 0.1379], ["V", "1a", 0.4931, 0.0106, 0.4843], ["P", "1a", 0.1074, 0.5078, 0.3139], ["P", "1a", 0.328, 0.7803, 0.8225], ["P", "1a", 0.3857, 0.7873, 0.3171], ["P", "1a", 0.6048, 0.0683, 0.8219], ["P", "1a", 0.8279, 0.0641, 0.3177], ["P", "1a", 0.8888, 0.5069, 0.8222], ["O", "1a", 0.09, 0.4586, 0.7913], ["O", "1a", 0.1205, 0.6832, 0.1479], ["O", "1a", 0.1675, 0.483, 0.4955], ["O", "1a", 0.1765, 0.9514, 0.8623], ["O", "1a", 0.1881, 0.9675, 0.1628], ["O", "1a", 0.2576, 0.6475, 0.8074], ["O", "1a", 0.2588, 0.2816, 0.3364], ["O", "1a", 0.3527, 0.9137, 0.6347], ["O", "1a", 0.3547, 0.6605, 0.5054], ["O", "1a", 0.4541, 0.287, 0.8086], ["O", "1a", 0.4604, 0.9155, 0.3409], ["O", "1a", 0.5279, 0.6113, 0.9755], ["O", "1a", 0.5399, 0.6128, 0.2867], ["O", "1a", 0.5439, 0.0897, 0.6403], ["O", "1a", 0.5941, 0.8868, 0.9871], ["O", "1a", 0.6234, 0.1157, 0.34], ["O", "1a", 0.7262, 0.7222, 0.6412], ["O", "1a", 0.8069, 0.0298, 0.8454], ["O", "1a", 0.8366, 0.2613, 0.2746], ["O", "1a", 0.8431, 0.024, 0.1593], ["O", "1a", 0.875, 0.3159, 0.8546], ["O", "1a", 0.8851, 0.5372, 0.9836], ["O", "1a", 0.9021, 0.5493, 0.2887], ["O", "1a", 0.9845, 0.8568, 0.5025]], "relaxed_in": "r²SCAN+U (U = 1 eV on Cr and 1 eV on V)", "starting_structure": "a calculated one from the Materials Project"}, "values": {"refractive_index_at_long_wavelengths": 2.61, "electronic_permittivity": 6.81, "refractive_index_at_589_nm": 2.12, "refractive_index_at_589_nm_by_polarisation": {"at 20° from c": 1.89, "at 20° from a": 2.22, "at 24° from b": 2.27}, "birefringence_at_long_wavelengths": 0.278, "birefringence_at_589_nm": 0.376, "abbe_number": null, "onset_of_direct_absorption_at_1_per_μm_eV": 1.29, "onset_above_band_gap_eV": 0.02, "onset_of_direct_absorption_at_10_per_μm_eV": 1.31, "direct_absorption_at_589_nm_per_μm": 25, "efficiency_of_an_ideal_solar_cell_0.5_μm_thick_by_direct_absorption_percent": 32.4}, "ground_state": {"method": "r²SCAN+U", "program": "dft", "energy_above_hull_meV_per_atom": 61, "magnetic_order": "ferromagnetic"}, "notes_on_the_results": {"notes": ["Every transition is moved up by 1.08 eV, which makes the least direct gap 1.29 eV, as in HSE06. That is also its band gap, to within 0.02 eV.", "The transition across r²SCAN+U's least direct gap, at a point near k = (0.61, 0.29, −0.01), is weak: its Kane energy 2|p|²/m is 0.03 eV, as a mean over polarisations. No transition at that point up to 3.0 eV higher has a mean Kane energy of 1 eV. But absorption is strong just above that gap, so the transition across the least direct gap doesn't describe the edge.", "Up to 8 eV, the mean ε₂, smoothed by 0.1 eV, has peaks of 8.2 at 1.5 eV, 3.7 at 3.8 eV and 2.5 at 5.6 eV.", "Light of 589 nm lies above the direct gap, so the index there is the real part of a complex one, which we haven't tested and which can change fast with the wavelength. The mean index doesn't rise from 656 nm to 486, where it is 2.34 and 1.54, so it has no Abbe number.", "Sunlight (AM1.5G) offers 36.7 mA/cm² above the band gap of 1.27 eV, of which a film 500 nm thick on a mirror, with no reflection at its front, absorbs 36.1. With only the radiative loss of a perfect absorber with that gap, a film's efficiency would be 32.4%. That is as uncertain as the absorption near the edge.", "The shift exceeds the gap that it corrects, so the strength of the absorption near the edge is uncertain. Where that absorption is strong, the index is uncertain too, even at long wavelengths. In a magnet one shift for all transitions is crude, and those within an ion's own shell, which colour many such crystals, are missing.", "The remaining notes are on the crystal's structure and ground state.", "The crystal's relaxation began in space group R3 with 34 atoms in the primitive cell, and didn't keep that symmetry.", "In our tests on oxides of tetravalent or pentavalent Cr, so narrow a gap in r²SCAN with a U was typically a quarter of HSE06's. So it may be several times too narrow, though the only one that we could set against measurement was too wide."]}, "run_times": {"this_property": ["HSE06 single point with band energies (34 atoms, 3×3×3 k-mesh, bands at 9 k-points, spin-polarised): 4.7 min on 16 vCPUs (AMD EPYC).", "r²SCAN+U single point with independent-particle optics (34 atoms, 120 k-points, 60-point k-mesh for the optics, 231 bands, k·p interpolation between the k-points, spin-polarised): 3.5 min on 16 vCPUs (AMD EPYC).", "r²SCAN+U single point with independent-particle optics (34 atoms, 120 k-points, 1 k-point for the optics, 59 empty bands, spin-polarised): 5.9 min on 16 vCPUs (AMD EPYC).", "Together these used 3.8 vCPU-hours."]}}